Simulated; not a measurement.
{"formula": "Cu2MnIn", "space_group": "Fm-3m", "property": "Raman spectrum", "method": {"name": "harmonic modes at Γ, from force constants by displacements in r²SCAN", "program": "The DFT code, with our own scripts for the modes and their symmetries", "known_error": "In our tests on 8 metals, half of 23 measured Raman lines were met within 2.1%, but three were 13 to 15% off."}, "notes": ["The lines' areas aren't calculated.", "Scattering by magnons is left out.", "The k-points can move a metal's low modes far: in our tests a denser mesh raised one by half in one metal, and made a large imaginary one real in another.", "The remaining notes are on the crystal's structure and ground state.", "r²SCAN can give a metal moments that are too large, or that the real one lacks, and can choose the wrong order."], "caution": "Some of these results are doubtful; see the notes after them.", "values": {"lines_allowed_by_symmetry": 1, "strongest_line_cm-1": 130, "strongest_line_percent_of_area": null, "strongest_line_efficiency_1e-9_per_cm_per_sr": null, "total_efficiency_1e-9_per_cm_per_sr": null, "lines": [{"frequency_cm-1": 130, "symmetry": "T2g", "kinetic_energy_and_motion": "Cu 100%"}], "optical_modes_by_where_symmetry_allows_them": {"Raman": "T2g", "infrared": "2T1u"}}, "structure": {"cell": {"a": 6.171}, "sites": [["Cu", "8c", 0.25, 0.25, 0.25], ["Mn", "4a", 0, 0, 0], ["In", "4b", 0.5, 0.5, 0.5]], "relaxed_in": "r²SCAN", "starting_structure": "a measured one from the Crystallography Open Database"}, "ground_state": {"method": "r²SCAN", "program": "dft", "energy_above_hull_meV_per_atom": 25, "magnetic_order": "ferromagnetic"}, "notes_on_the_results": {"notes": ["In r²SCAN the crystal has no gap, so any laser would be in resonance.", "A separate calculation of its harmonic spectrum, by frozen waves, found no imaginary mode at its own wavevectors."]}, "run_times": {"this_property": ["r²SCAN finite-difference Γ-point phonons with their ground state (4 atoms, 15×15×15 k-mesh, spin-polarised): 81 s on 16 vCPUs (AMD EPYC)."]}}